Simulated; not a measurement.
{"formula": "Ba6RhAs2I3", "space_group": "C2/m", "property": "orbital make-up of the electronic states", "method": {"name": "r²SCAN+rVV10, with Löwdin's projections of the states", "program": "our DFT code", "known_error": "In our tests on 61 crystals, our DFT code and VASP agreed within 0.05 eV on a centre and 1 point on a share nine times in ten, but another choice of orbitals often changes a share by 10 to 60% of itself, and typically moves a centre by 0.1 eV, or by 0.3 for an early metal's d and 0.7 for a metal's p."}, "notes": ["Our DFT code projects the states on free atoms' orbitals, made orthogonal by Löwdin's method, and our own script averages over energy, so counts and shares are approximate.", "A shell's centre is the mean energy of the middle 80% of its filled states, over all its element's atoms, and its marks are the means around their 10% and 90% points. Its count includes its share of the bonds, so a formally empty shell has one too.", "Energies are from the valence-band top, and states are counted down to −12 eV, or −17 for Ba 5p, As 4s, As 4p and I 5p. A shell may have gaps between its marks, so its centre is a mean and needn't be a level. Weight in a distant band can pull a mark far out, and the centre too.", "The shares of the highest filled and the lowest empty state are means over any states that are degenerate with them. Those within 0.3 eV can differ, since a flatter band nearby can outweigh that state.", "The rest of the states lies in shells that aren't named, such as most elements' outer s, or in no orbital, as between the atoms. Most metals' empty p shells aren't projected on, so their neighbours' counts and shares take in part of that weight.", "The empty d shell of Ba is projected on for the shares, and not for the counts.", "The d shell of Ba is wide enough to take in part of the neighbours' states, so its weight in the filled states can be too high.", "These states are calculated without spin–orbit coupling, which would split Ba 5p and I 5p.", "The remaining notes are on the crystal's structure and ground state.", "In our tests on compounds of Rh, Ir, Pd, Pt or Au with oxygen or a halogen, the gap in r²SCAN+rVV10 was typically 30 to 50% narrower than HSE06's, which may itself be too wide."], "values": {"filled_shells": {"Ba 5p": {"electrons_per_atom": 6.0, "centre_eV": -12.81, "lower_mark_eV": -13.2, "upper_mark_eV": -12.5}, "Rh 4d": {"electrons_per_atom": 9.2, "centre_eV": -0.5, "lower_mark_eV": -0.7, "upper_mark_eV": -0.3}, "As 4s": {"electrons_per_atom": 1.8, "centre_eV": -8.27, "lower_mark_eV": -9.6, "upper_mark_eV": -8.2}, "As 4p": {"electrons_per_atom": 5.0, "centre_eV": -0.34, "lower_mark_eV": -1.1, "upper_mark_eV": -0.1}, "I 5p": {"electrons_per_atom": 5.7, "centre_eV": -3.4, "lower_mark_eV": -3.8, "upper_mark_eV": -2.9}}, "shares_within_0.3_eV_of_the_valence_band_top_percent": {"As 4p": 51, "Ba 5d": 27, "Rh 4d": 5, "I 5p": 2, "the rest": 14}, "shares_within_0.3_eV_of_the_conduction_band_bottom_percent": {"Ba 5d": 76, "As 4p": 4, "Rh 4d": 3, "I 5p": 1, "the rest": 17}, "shares_of_the_highest_filled_state_percent": {"As 4p": 50, "Ba 5d": 27, "Rh 4d": 4, "I 5p": 3, "the rest": 16}, "shares_of_the_lowest_empty_state_percent": {"Ba 5d": 78, "As 4p": 3, "the rest": 18}}, "structure": {"cell": {"a": 8.16, "b": 14.13, "c": 8.7, "beta": 108.23}, "sites": [["Ba", "4i", 0.2534, 0, 0.799], ["Ba", "8j", 0.227, 0.1602, 0.2002], ["Rh", "2a", 0, 0, 0], ["As", "4g", 0, 0.3336, 0], ["I", "2d", 0, 0.5, 0.5], ["I", "4h", 0, 0.1696, 0.5]], "relaxed_in": "r²SCAN+rVV10", "starting_structure": "a calculated one from the Alexandria database"}, "ground_state": {"method": "r²SCAN+rVV10", "program": "our DFT code", "energy_above_hull_meV_per_atom": 0, "magnetic_order": "none"}, "notes_on_the_results": {"notes": ["The highest energy at which Ba 5p holds most of the states is −12.35 eV, and the next band begins 3.95 eV above that."]}, "run_times": {"this_property": ["Our DFT code, r²SCAN+rVV10 single point with density of states, 2 runs (12 atoms, 48 k-points, 448-point k-mesh for the density of states): 32 to 43 s each on 16 vCPUs (AMD EPYC).", "Of these, the runs added for the analysis of the shells (methods run: r²SCAN+rVV10) used 8.5 vCPU-minutes.", "Of these, the runs added for the analysis of the band edges (methods run: r²SCAN+rVV10) used 11 vCPU-minutes.", "A calculation may also rest on runs that weren't added for it."]}}